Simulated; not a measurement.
{"formula": "FeS2", "space_group": "Pa-3", "property": "Bader charges", "method": {"name": "r²SCAN, with Bader's analysis of the density", "program": "our DFT code", "known_error": "In our tests on over 100 crystals, our DFT code's and VASP's mean charges of an element differed by 0.01 e in the median, and by about 0.3 e at most, in perchlorates, where our DFT code's match a calculation with all the electrons."}, "notes": ["A Bader charge is not an oxidation state: in a salt it's usually smaller, and in an alloy it also counts how the atoms share the space.", "Our own script averages the atoms' charges, and gives any maximum of the density on a bond between two like atoms of a non-metal or metalloid to those atoms.", "The remaining notes are on the crystal's structure and ground state.", "A real form can lie above another if it is made at high pressure or temperature. DFT can also misrank two forms, as r²SCAN puts rutile above anatase, and hcp Co above bcc."], "structure": {"cell": {"a": 5.403}, "sites": [["Fe", "4a", 0, 0, 0], ["S", "8c", 0.385, 0.385, 0.385]], "relaxed_in": "r²SCAN", "starting_structure": "a measured one from the Crystallography Open Database"}, "values": {"mean_charges_e": {"Fe": 0.8, "S": -0.4}, "mean_basin_volumes_Å3": {"Fe": 9.2, "S": 15.1}}, "ground_state": {"method": "r²SCAN", "program": "our DFT code", "energy_above_hull_meV_per_atom": 11, "magnetic_order": "none"}, "notes_on_the_results": {"notes": ["The remaining notes are on the crystal's structure and ground state.", "The crystal lies 11 meV per atom above another structure of this formula, a measured one (COD 9013067) in space group Pnnm.", "At its size, the gap in r²SCAN is typically 20 to 40% too narrow, by our tests, and can be under half the real one."]}, "run_times": {"this_property": ["Our DFT code, r²SCAN single point with Bader charges (12 atoms, 250 k-points): 17 s on 4 vCPUs (AMD EPYC)."]}}